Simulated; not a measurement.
{"formula": "PaCoP", "space_group": "P-3m1", "property": "Bader charges", "method": {"name": "r²SCAN, with Bader's analysis of the density", "program": "our DFT code", "known_error": "In our tests on over 100 crystals, our DFT code's and VASP's mean charges of an element differed by 0.01 e in the median, and by about 0.3 e at most, in perchlorates, where our DFT code's match a calculation with all the electrons."}, "notes": ["Sites are numbered by element in the order of the structure's list, and are given only where an element's atoms differ by 0.05 e or more.", "A Bader charge is not an oxidation state: in a salt it's usually smaller, and in an alloy it also counts how the atoms share the space.", "Our own script averages the atoms' charges, and gives any maximum of the density on a bond between two like atoms of a non-metal or metalloid to those atoms.", "Electrons between the atoms, as in an electride, count as an atom's unless the density has a maximum there.", "The values leave out spin–orbit coupling.", "The remaining notes are on the crystal's structure and ground state.", "Few compounds of Pa have been made, so a missing competing phase is likelier than usual.", "DFT can miss strong correlation in the 5f bands of protactinium, so the real states at the Fermi level may be quite different."], "structure": {"cell": {"a": 3.855, "c": 7.669}, "sites": [["Pa", "1a", 0, 0, 0], ["Pa", "1b", 0, 0, 0.5], ["Co", "2d", "1/3", "2/3", 0.2308], ["P", "2d", "1/3", "2/3", 0.739]], "relaxed_in": "r²SCAN", "starting_structure": "a calculated one from the Open Quantum Materials Database"}, "values": {"mean_charges_e": {"Pa": 1.68, "Co": -0.5, "P": -1.18}, "charges_of_unlike_sites_e": {"Pa1": 1.62, "Pa2": 1.73}, "mean_basin_volumes_Å3": {"Pa": 19.4, "Co": 13.1, "P": 16.9}}, "ground_state": {"method": "r²SCAN", "program": "our DFT code", "energy_above_hull_meV_per_atom": 0, "magnetic_order": "none"}, "run_times": {"this_property": ["Our DFT code, r²SCAN single point with Bader charges (6 atoms, 1,125 k-points): 56 s on 4 vCPUs (Intel Xeon)."]}}